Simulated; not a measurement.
{"formula": "In2SeS", "space_group": "P3m1", "property": "electric field gradients and quadrupole couplings", "method": {"name": "r²SCAN+rVV10", "program": "dft", "known_error": "In our tests on 74 crystals, 83 quadrupole couplings of various elements lay typically 10% from the measured ones, and within 25% four times in five, though small ones can be far off."}, "notes": ["The gradients are for atoms at rest. Vzz is the tensor's principal value of largest size. A coupling is the size of eQVzz/h, for the isotope's tabulated quadrupole moment Q (Stone, IAEA, INDC(NDS)-0833, 2021). A site's number counts its element's sites in the structure's order.", "Spin–orbit coupling is left out, which can move the gradients at and beside In. In our tests it moved some heavy elements' by next to nothing, and Bi's in Bi₂Se₃ by over half."], "caution": "The crystal's structure or ground state is in some doubt; see the notes after the results.", "structure": {"cell": {"a": 4.01, "c": 9.244}, "sites": [["In", "1a", 0, 0, 0], ["In", "1b", "1/3", "2/3", 0.4262], ["Se", "1a", 0, 0, 0.5609], ["S", "1b", "1/3", "2/3", 0.1664]], "relaxed_in": "r²SCAN+rVV10", "starting_structure": "a calculated one from the Alexandria database"}, "values": {"sites": {"In1": {"Vzz_1e21_V_per_m2": -8.07, "asymmetry": 0.0, "Vzz_axis": "along c", "isotope": "115In", "quadrupole_coupling_size_MHz": 151, "highest_NQR_line_MHz": 25.1}, "In2": {"Vzz_1e21_V_per_m2": -9.61, "asymmetry": 0.0, "Vzz_axis": "along c (towards a neighbouring S)", "isotope": "115In", "quadrupole_coupling_size_MHz": 179, "highest_NQR_line_MHz": 29.9}, "Se": {"Vzz_1e21_V_per_m2": -6.35, "asymmetry": 0.0}, "S": {"Vzz_1e21_V_per_m2": 11.1, "asymmetry": 0.0, "isotope": "33S", "quadrupole_coupling_size_MHz": 18.7, "highest_NQR_line_MHz": 9.34}}}, "ground_state": {"method": "r²SCAN+rVV10", "program": "dft", "energy_above_hull_meV_per_atom": 159, "magnetic_order": "none"}, "notes_on_the_results": {"notes": ["By Löwdin's projections, In1's p orbital along the axis of Vzz holds 0.50 electrons, and the two across it 0.33 each on average; In2's p orbital along the axis of Vzz holds 0.55 electrons, and the two across it 0.50 each on average. These counts move charge from anions to cations, so they compare only between sites with like neighbours, and to about 0.03 electron. In our tests an imbalance of under 0.2 electron followed the gradient poorly.", "The remaining notes are on the crystal's structure and ground state.", "At its size, the gap in r²SCAN+rVV10 is typically 20 to 40% too narrow, by our tests, and can be under half the real one."]}, "run_times": {"this_property": ["r²SCAN+rVV10 single point with electric field gradients (4 atoms, 324 k-points): 10 s on 4 vCPUs (AMD EPYC).", "r²SCAN+rVV10 single point (4 atoms, 324 k-points): 13 s on 4 vCPUs (AMD EPYC).", "Together these used 92 vCPU-seconds."]}}